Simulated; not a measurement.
{"formula": "K6Na3GaSb4", "space_group": "P6_3/mmc", "property": "point defect", "of": {"defect": "Na vacancy"}, "method": {"name": "DD-RSH-CAM supercell at one k-point, with the atoms held where r²SCAN+rVV10 left them after a search in PBEsol, and corrected for its size", "program": "Our DFT code for the hybrid's energies, with VASP 6.6.1 for the search and the defect's orbitals, our DFT code for the band gap and the permittivities, our DFT code for the step to the valence-band top, and pydefect 0.10.1 for the correction", "known_error": "This sort of defect wasn't checked systematically, but donors' levels deeper than 0.1 eV were 0.4 eV from measured ones on average, and anion vacancies' 0.2 eV. Any check of this hybrid's levels against measurement, here or in the notes, used r²SCAN's step from the supercell's highest filled level to the valence-band top. None was repeated with the hybrid's own step, which is used here. That step is calculated in our DFT code. Those checks against measurement, and any on this hybrid's levels in the notes, took its energies from VASP, and weren't repeated with our DFT code's, which are used here."}, "notes": ["Charges from +1 to −1 were calculated, in a supercell of 56 atoms whose images lie 10.1 Å apart. There, at one mean-value k-point, away from Γ, VASP relaxed eight defect structures with PBEsol, and then, with r²SCAN+rVV10, the best at each charge that the defect held. A relaxation stops, often at its first step in the second functional, once it is predicted to gain under 4 meV more in the first or 8 meV in the second, and that gain is counted. One that runs out of steps may have up to 50 meV left. The size correction (after Kumagai and Oba) uses a static permittivity of 9.8 to 12.2 by axis.", "The remaining notes are on the crystal's structure and ground state.", "Without spin–orbit coupling, a narrow gap in r²SCAN+rVV10 of a compound of Sb, Te, Hg or Tl can be too wide as well as too narrow."], "caution": "Some of these results are doubtful; see the notes after them.", "structure": {"cell": {"a": 10.103, "c": 10.422}, "sites": [["K", "12k", 0.208, 0.416, 0.5384], ["Na", "6h", 0.1153, 0.2306, 0.25], ["Ga", "2c", "1/3", "2/3", 0.25], ["Sb", "2a", 0, 0, 0], ["Sb", "6h", 0.482, 0.964, 0.25]], "relaxed_in": "r²SCAN+rVV10", "starting_structure": "a calculated one from the Materials Project"}, "values": {"host_band_gap_eV": 1.72, "stable_charges": [0, -1], "further_charges_may_be_stable": true, "transition_levels": [{"charges": "0/-1", "above_valence_band_eV": null, "below_conduction_band_eV": null}]}, "ground_state": {"method": "r²SCAN+rVV10", "program": "our DFT code", "energy_above_hull_meV_per_atom": 0, "magnetic_order": "none"}, "notes_on_the_results": {"notes": ["VASP then ran DD-RSH-CAM on three of the defect's structures and on the perfect cell, with the atoms held. Those are the states that were stable in r²SCAN or might become so, and the hybrid hasn't tested any other charge. The valence-band top is the perfect cell's highest level, moved by DD-RSH-CAM's own step from its k-point to the true top, and the gap of 1.7 eV is DD-RSH-CAM's by our DFT code. These values leave out spin–orbit coupling, which narrows the ground state's gap by 0.07 eV. The step from the perfect cell's highest filled level to the valence-band top is 0.23 eV, by two DD-RSH-CAM runs in our DFT code on r²SCAN+rVV10's structures: the perfect supercell at its one k-point, and the crystal's own cell on a k-mesh. Having only one k-point shifts that level, usually downwards through the exact exchange, and counting the step from it cancels that error. DD-RSH-CAM's share of exact exchange falls from 100% at short range to 15% at long range, which is the inverse of the crystal's electronic permittivity, and is half way between at 0.5 Å. Our DFT code then ran each of VASP's DD-RSH-CAM supercells again, with its own PAW files, starting from VASP's spins, and sought no other spin. The hybrid's energies and forces, the potentials for its size corrections and the perfect cell's levels are all our DFT code's. VASP's runs give only the shapes and heights of the defect's orbitals, which decide whether a state counts, and the atoms' shares of the spin.", "As the Fermi level rises through the gap, the defect's charge goes from 0 to −1. (0/−1) isn't settled: at a charge of 0, the study in r²SCAN, with self-interaction taken out, traps its hole, and the hybrid binds it less than that study does, and by under 0.6 eV if at all, on a structure from that study. It isn't known whether the defect can turn positive.", "Counting from the valence-band top, the study from r²SCAN+rVV10's energies, in HSE06's gap of 1.4 eV, has (0/−1) at 0.47 eV. That puts (0/−1) 0.91 eV below HSE06's conduction-band bottom. That study's energy at a charge of 0 isn't plain r²SCAN's, whose self-interaction tends to spread a carrier. The trapped hole's energy is taken from its orbital, as calculated in the same structure without that carrier.", "At a charge of −1, its 4 nearest Sb (at first 3.30 to 3.38 Å away) move about 0.15 Å outwards, its 6 nearest K (at first 3.42 to 3.85 Å away) move by 0.1 to 0.5 Å inwards, its 2 nearest Na (at first 3.49 Å away) move about 0.2 Å inwards, and its nearest Ga (at first 3.82 Å away) moves about 0.15 Å outwards.", "With self-interaction taken out, the study in r²SCAN traps a hole 0.47 eV from the valence-band top, at a charge of 0. Methods can differ by half an eV or more on such a carrier, even on one structure.", "These further numbers aren't settled. A state at a charge of 0 isn't counted, since a carrier is bound less than in r²SCAN with its self-interaction taken out. If it is counted, then by DD-RSH-CAM's own states, at 0 and −1, (0/−1) lies 0.29 eV above the valence-band top.", "No starting structure put a second hole into the first one's distortion, so a state with two may lie lower than any here, which would deepen its level or add one."]}, "run_times": {"this_property": ["Our DFT code, r²SCAN DFPT permittivity and Born charges with their ground state (28 atoms, 3×3×3 k-mesh, 4×4×4 k-mesh for the density and further k-points of its own for the field's response): 4.6 min on 16 vCPUs (Intel Xeon).", "Our DFT code, RPA@r²SCAN dielectric matrix at one q-point with its ground state (28 atoms, 1 k-point, 3,843 empty bands, 100 eV screening cutoff): 5.2 min on 16 vCPUs (Intel Xeon).", "Our DFT code, DD-RSH-CAM single point (28 atoms, 2×2×2 k-mesh): 64 s on 32 vCPUs (AMD EPYC).", "Our DFT code, DD-RSH-CAM's screened stand-in single point with band energies (28 atoms, 2×2×2 k-mesh, bands at 1 k-point): 2.2 min on 32 vCPUs (Intel Xeon).", "Our DFT code, r²SCAN single point (28 atoms, 3×3×3 k-mesh): 24 s on 4 vCPUs (AMD EPYC).", "Our DFT code, r²SCAN single point (28 atoms, 4×4×4 k-mesh): 7 s on 16 vCPUs (AMD EPYC).", "Our DFT code, r²SCAN single point with band energies, 3 runs (28 atoms, 3×3×3 k-mesh): from 12 s (bands at 6 k-points) to 18 s (bands at 18 k-points) on 16 vCPUs (AMD EPYC), summing to 45 s.", "Our DFT code, r²SCAN single point with band energies (28 atoms, 3×3×3 k-mesh, bands at 4 k-points): 36 s on 4 vCPUs (AMD EPYC).", "Our DFT code, HSE06 single point with band energies (28 atoms, 2×2×2 k-mesh, bands at 1 k-point): 2.2 min on 32 vCPUs (AMD EPYC).", "Our DFT code, r²SCAN DFPT Γ-point phonons, permittivity and Born charges with their ground state (28 atoms, 3×3×3 k-mesh, 4×4×4 k-mesh for the density and further k-points of its own for the field's response): 5.2 min on 16 vCPUs (AMD EPYC).", "pydefect, finite-size charge corrections, 17 runs: 2 to 5 s each on 4 vCPUs (AMD EPYC), summing to 49 s.", "Our DFT code, DD-RSH-CAM single point of the perfect supercell for the step to the valence-band top (56 atoms, 1 k-point): 20 s on 16 vCPUs (Intel Xeon).", "Our DFT code, DD-RSH-CAM single point with band edges for the step to the valence-band top (28 atoms, 27 k-points): 30 s on 16 vCPUs (Intel Xeon).", "Our DFT code, DD-RSH-CAM single point of a supercell, 4 runs (1 k-point): from 4.2 min (56 atoms) to 8.3 min (55 atoms, spin-polarised) on 4 vCPUs (Intel Xeon), summing to 23 min.", "Its runs, timed or not, include those on the perfect crystal, and the semilocal search for the defect's structures."]}}